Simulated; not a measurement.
{"formula": "Cu2GaAl2", "space_group": "Pmmn", "property": "orbital make-up of the electronic states", "method": {"name": "r²SCAN, with Löwdin's projections of the states", "program": "our DFT code", "known_error": "In our tests on 61 crystals, our DFT code and VASP agreed within 0.05 eV on a centre and 1 point on a share nine times in ten, but another choice of orbitals often changes a share by 10 to 60% of itself, and typically moves a centre by 0.1 eV, or by 0.3 for an early metal's d and 0.7 for a metal's p."}, "notes": ["Our DFT code projects the states on free atoms' orbitals, made orthogonal by Löwdin's method, and our own script averages over energy, so counts and shares are approximate.", "A shell's centre is the mean energy of the middle 80% of its filled states, over all its element's atoms, and its marks are the means around their 10% and 90% points. Its count includes its share of the bonds, so a formally empty shell has one too.", "Energies are from the Fermi level, and states are counted down to −12 eV, or −17 for Ga 4s, Ga 4p and Al 3p. A shell may have gaps between its marks, so its centre is a mean and needn't be a level. Weight in a distant band can pull a mark far out, and the centre too.", "Densities of states are of both spins, and are converged to about 5%, except beside narrow peaks and in dips. Those at the Fermi level are averaged over about 0.1 eV, so beside a steep edge they take in its tail.", "The rest of the states lies in shells that aren't named, such as most elements' outer s, or in no orbital, as between the atoms. Most metals' empty p shells aren't projected on, so their neighbours' counts and shares take in part of that weight."], "structure": {"origin_choice": 2, "cell": {"a": 4.113, "b": 4.131, "c": 8.579}, "sites": [["Cu", "2a", 0.25, 0.25, 0.0037], ["Cu", "2a", 0.25, 0.25, 0.3366], ["Ga", "2b", 0.25, 0.75, 0.8222], ["Al", "2b", 0.25, 0.75, 0.1777], ["Al", "2b", 0.25, 0.75, 0.5004]], "relaxed_in": "r²SCAN", "starting_structure": "a calculated one from the Alexandria database"}, "values": {"filled_shells": {"Cu 3d": {"electrons_per_atom": 9.7, "centre_eV": -4.52, "lower_mark_eV": -5.5, "upper_mark_eV": -3.5}, "Ga 4s": {"electrons_per_atom": 1.1, "centre_eV": -7.44, "lower_mark_eV": -10.6, "upper_mark_eV": -2.1}, "Ga 4p": {"electrons_per_atom": 2.5, "centre_eV": -4.37, "lower_mark_eV": -8.5, "upper_mark_eV": -1.1}, "Al 3p": {"electrons_per_atom": 2.3, "centre_eV": -4.24, "lower_mark_eV": -8.9, "upper_mark_eV": -1.1}}, "states_at_the_fermi_level_per_eV_per_atom": 0.17, "mean_states_per_eV_per_atom_in_ranges_from_the_fermi_level": {"−1.5 to 0 eV": 0.23, "−0.3 to 0 eV": 0.16, "0 to 0.3 eV": 0.18, "0 to 1.5 eV": 0.28}, "shares_at_the_fermi_level_percent": {"Al 3p": 36, "Ga 4p": 21, "Cu 3d": 12, "Ga 4s": 7, "the rest": 24}, "states_at_the_fermi_level_per_eV_per_atom_of_its_element": {"Cu 3d": 0.052, "Ga 4s": 0.063, "Ga 4p": 0.18, "Al 3p": 0.16}}, "ground_state": {"method": "r²SCAN", "program": "our DFT code", "energy_above_hull_meV_per_atom": 33, "magnetic_order": "none"}, "notes_on_the_results": {"notes": ["Within 1.5 eV of the Fermi level the density of states, per eV and atom and averaged over about 0.1 eV, is highest (0.39) at +1.05 eV. Within 1.5 eV of the Fermi level it is lowest (0.16) at −0.05 eV."]}, "run_times": {"this_property": ["Our DFT code, r²SCAN single point with density of states (10 atoms, 324 k-points, 2,048-point k-mesh for the density of states): 31 s on 16 vCPUs (AMD EPYC)."]}}